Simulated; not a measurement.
{"material": "amorphous Ga₀.₆Er₀.₄O₁.₀₉N₀.₂₇ on 4H-SiC", "family": "amorphous insulators on GaN and silicon carbide", "design": {"channel": "4H-SiC", "host": "Ga", "guest": "Er", "share": 0.4, "nitrogen": 0.2}, "what": "one periodic stack of amorphous Ga₀.₆Er₀.₄O₁.₀₉N₀.₂₇ and 4H-SiC(0001), with two interfaces", "formula": "Er18Ga27C120H24N15O57Si120", "method": "Quenched from the melt with the learned potential PET-MAD, and partly relaxed in r²SCAN (our DFT code) with the channel's inner planes held. The barriers use this stack's line-up, HSE06 edges for the channel, and dielectric-dependent PBE0 edges for the vibrating glass. The channel is two mirrored halves, whose backs are capped with hydrogen and face each other across a gap.", "check_against_measurements": {"summary": "Barriers for holes were compared with 18 photoemission values from three groups, mostly of simple oxides on GaN. A change of insulator within one group's values was 0.63 eV off, against 1.03 eV for predicting no change, but among the metal oxides alone it was hardly better than predicting no change. Barriers for electrons failed the same check (1.6 eV off, no better than no change), and oxynitrides, the interface's own dipole and the other properties are unchecked.", "properties": {"barrier for holes": {"bar": "missed, with an error in a change of 0.63 eV, where 0.5 was allowed and predicting no change gives 1.03", "least_change_taken_as_resolved": "0.65 eV"}}, "failed": {"barrier for electrons": "an error in a change of 1.63 eV, against a bar of 0.50 and 1.60 for predicting no change"}}, "known_limit": "Against 12 measured cases on GaN and SiC, ten of this method's conduction edges were within about 0.8 eV, as often high as low. MgO's was about 3 eV too low, and that of an oxide of Al and Ti 1.5 eV too high. So a change in the barrier for electrons between insulators was no better than predicting none. Where our DFT code holds a lanthanide's 4f shell in the core, it uses pslibrary's PAW files with an added f projector. That projector was set by agreement with VASP, so a repeat in VASP isn't wholly independent.", "caveats": ["The learned potential treated Er as Y. DFT has Er with its 4f shell in the core, so the edges leave out any 4f levels.", "By our own rule, a cell is partly crystallised if its cations' strongest Bragg peak is over half a perfect crystal's. Glassy ones have 0.15 to 0.4 of it, and some lie between.", "The hybrid's gaps of these glasses can miss those of real films by about 2 eV either way. Silica's is 9.9 eV against a measured 8.9 (Afanas'ev and Stesmans, 2000), and MgO's barriers on GaN are 2.3 eV for holes and 0.1 for electrons, against a measured 1.2 and 2.8 (Supardan and colleagues, 2019)."], "quench_ps": 13.8, "partly_crystallised": false, "strongest_bragg_peak_of_the_cations": 0.289, "barriers_ev": {"electrons": -0.078, "holes": 1.213}, "r2scan_gap_at_one_k_point_ev": 2.505, "largest_force_left_ev_angstrom": 0.071, "structure_from_learned_potential": {"lattice_angstrom": [[9.228, 5.328, 0.0], [-9.228, 5.328, 0.0], [0.0, 0.0, 44.526]], "sites_fractional": [["Si", 0.9998, 0.5025, 0.6139], ["Si", 0.1659, 0.8322, 0.6146], ["Si", 0.0046, 0.9999, 0.6177], ["Si", 0.1655, 0.3354, 0.6167], ["Si", 0.3341, 0.6694, 0.6151], ["Si", 0.335, 0.1695, 0.6159], ["Si", 0.4998, 0.5017, 0.619], ["Si", 0.665, 0.8325, 0.6172], ["Si", 0.5028, 0.0026, 0.616], ["Si", 0.6645, 0.3328, 0.6162], ["Si", 0.8303, 0.6677, 0.6153], ["Si", 0.836, 0.1655, 0.6157], ["C", 0.1674, 0.6671, 0.6007], ["C", 0.3345, 0.0015, 0.602], ["C", 0.1673, 0.1688, 0.6026], ["C", 0.3338, 0.501, 0.6029], ["C", 0.501, 0.8353, 0.6019], ["C", 0.5005, 0.3363, 0.6023], ["C", 0.6628, 0.6667, 0.6022], ["C", 0.8346, 0.9977, 0.6029], ["C", 0.669, 0.1682, 0.6021], ["C", 0.8313, 0.4996, 0.6016], ["C", 0.0002, 0.8338, 0.6015], ["C", 0.9998, 0.334, 0.6015], ["Si", 0.1669, 0.6667, 0.5585], ["Si", 0.3337, 0.0005, 0.5592], ["Si", 0.1666, 0.167, 0.5596], ["Si", 0.3338, 0.4999, 0.5596], ["Si", 0.5004, 0.8337, 0.5591], ["Si", 0.5001, 0.3344, 0.5595], ["Si", 0.6653, 0.6665, 0.5595], ["Si", 0.8335, 0.999, 0.5596], ["Si", 0.6671, 0.167, 0.5592], ["Si", 0.8325, 0.4996, 0.559], ["Si", 0.9998, 0.8338, 0.5591], ["Si", 0.9999, 0.3332, 0.5589], ["C", 0.1667, 0.5, 0.5449], ["C", 0.3333, 0.8333, 0.5449], ["C", 0.1667, 1.0, 0.5449], ["C", 0.3333, 0.3333, 0.5449], ["C", 0.5, 0.6667, 0.5449], ["C", 0.5, 0.1667, 0.5449], ["C", 0.6667, 0.5, 0.5449], ["C", 0.8333, 0.8333, 0.5449], ["C", 0.6667, 1.0, 0.5449], ["C", 0.8333, 0.3333, 0.5449], ["C", 0.0, 0.6667, 0.5449], ["C", 0.0, 0.1667, 0.5449], ["Si", 0.1667, 0.5, 0.5024], ["Si", 0.3333, 0.8333, 0.5024], ["Si", 0.1667, 1.0, 0.5024], ["Si", 0.3333, 0.3333, 0.5024], ["Si", 0.5, 0.6667, 0.5024], ["Si", 0.5, 0.1667, 0.5024], ["Si", 0.6667, 0.5, 0.5024], ["Si", 0.8333, 0.8333, 0.5024], ["Si", 0.6667, 1.0, 0.5024], ["Si", 0.8333, 0.3333, 0.5024], ["Si", 0.0, 0.6667, 0.5024], ["Si", 0.0, 0.1667, 0.5024], ["C", 0.1667, 0.6667, 0.4882], ["C", 0.3333, 0.0, 0.4882], ["C", 0.1667, 0.1667, 0.4882], ["C", 0.3333, 0.5, 0.4882], ["C", 0.5, 0.8333, 0.4882], ["C", 0.5, 0.3333, 0.4882], ["C", 0.6667, 0.6667, 0.4882], ["C", 0.8333, 0.0, 0.4882], ["C", 0.6667, 0.1667, 0.4882], ["C", 0.8333, 0.5, 0.4882], ["C", 0.0, 0.8333, 0.4882], ["C", 0.0, 0.3333, 0.4882], ["Si", 0.1667, 0.6667, 0.4458], ["Si", 0.3333, 0.0, 0.4458], ["Si", 0.1667, 0.1667, 0.4458], ["Si", 0.3333, 0.5, 0.4458], ["Si", 0.5, 0.8333, 0.4458], ["Si", 0.5, 0.3333, 0.4458], ["Si", 0.6667, 0.6667, 0.4458], ["Si", 0.8333, 0.0, 0.4458], ["Si", 0.6667, 0.1667, 0.4458], ["Si", 0.8333, 0.5, 0.4458], ["Si", 0.0, 0.8333, 0.4458], ["Si", 0.0, 0.3333, 0.4458], ["C", 1.0, 0.5, 0.4318], ["C", 0.1667, 0.8333, 0.4318], ["C", 0.0, 0.0, 0.4318], ["C", 0.1667, 0.3333, 0.4318], ["C", 0.3333, 0.6667, 0.4318], ["C", 0.3333, 0.1667, 0.4318], ["C", 0.5, 0.5, 0.4318], ["C", 0.6667, 0.8333, 0.4318], ["C", 0.5, 1.0, 0.4318], ["C", 0.6667, 0.3333, 0.4318], ["C", 0.8333, 0.6667, 0.4318], ["C", 0.8333, 0.1667, 0.4318], ["Si", 1.0, 0.5, 0.3893], ["Si", 0.1667, 0.8333, 0.3893], ["Si", 0.0, 0.0, 0.3893], ["Si", 0.1667, 0.3333, 0.3893], ["Si", 0.3333, 0.6667, 0.3893], ["Si", 0.3333, 0.1667, 0.3893], ["Si", 0.5, 0.5, 0.3893], ["Si", 0.6667, 0.8333, 0.3893], ["Si", 0.5, 1.0, 0.3893], ["Si", 0.6667, 0.3333, 0.3893], ["Si", 0.8333, 0.6667, 0.3893], ["Si", 0.8333, 0.1667, 0.3893], ["C", 0.1667, 0.6667, 0.3751], ["C", 0.3333, 0.0, 0.3751], ["C", 0.1667, 0.1667, 0.3751], ["C", 0.3333, 0.5, 0.3751], ["C", 0.5, 0.8333, 0.3751], ["C", 0.5, 0.3333, 0.3751], ["C", 0.6667, 0.6667, 0.3751], ["C", 0.8333, 0.0, 0.3751], ["C", 0.6667, 0.1667, 0.3751], ["C", 0.8333, 0.5, 0.3751], ["C", 0.0, 0.8333, 0.3751], ["C", 0.0, 0.3333, 0.3751], ["H", 0.1667, 0.6667, 0.3511], ["H", 0.3333, 0.0, 0.3511], ["H", 0.1667, 0.1667, 0.3511], ["H", 0.3333, 0.5, 0.3511], ["H", 0.5, 0.8333, 0.3511], ["H", 0.5, 0.3333, 0.3511], ["H", 0.6667, 0.6667, 0.3511], ["H", 0.8333, 0.0, 0.3511], ["H", 0.6667, 0.1667, 0.3511], ["H", 0.8333, 0.5, 0.3511], ["H", 0.0, 0.8333, 0.3511], ["H", 0.0, 0.3333, 0.3511], ["Si", 0.0053, 0.5019, 0.9998], ["Si", 0.1677, 0.8353, 0.9972], ["Si", 0.9998, 0.0011, 0.9996], ["Si", 0.1679, 0.3356, 0.9997], ["Si", 0.3367, 0.6715, 0.9976], ["Si", 0.3315, 0.1672, 0.0023], ["Si", 0.5037, 0.5079, 0.9996], ["Si", 0.6697, 0.8418, 0.0003], ["Si", 0.4969, 0.0024, 0.0003], ["Si", 0.6667, 0.3341, 0.0009], ["Si", 0.8362, 0.6696, 0.0002], ["Si", 0.8353, 0.1689, 0.9998], ["C", 0.1694, 0.6699, 0.0126], ["C", 0.3309, 0.9997, 0.0146], ["C", 0.1647, 0.1678, 0.0143], ["C", 0.335, 0.5037, 0.0133], ["C", 0.5009, 0.8366, 0.0136], ["C", 0.5008, 0.3374, 0.0139], ["C", 0.6705, 0.6727, 0.0134], ["C", 0.8362, 0.0043, 0.0143], ["C", 0.6674, 0.1675, 0.0139], ["C", 0.8359, 0.5021, 0.0137], ["C", 0.002, 0.8354, 0.0132], ["C", 0.0012, 0.335, 0.0138], ["Si", 0.1675, 0.6676, 0.0558], ["Si", 0.3323, 0.9991, 0.0567], ["Si", 0.1658, 0.1667, 0.0567], ["Si", 0.3335, 0.5009, 0.0561], ["Si", 0.4997, 0.8336, 0.0563], ["Si", 0.5002, 0.3343, 0.0566], ["Si", 0.6673, 0.6678, 0.0564], ["Si", 0.8339, 0.0008, 0.0567], ["Si", 0.6669, 0.1665, 0.0565], ["Si", 0.8342, 0.5006, 0.0565], ["Si", 0.0007, 0.8337, 0.0562], ["Si", 0.0002, 0.3336, 0.0565], ["C", 0.1667, 0.5, 0.0706], ["C", 0.3333, 0.8333, 0.0706], ["C", 0.1667, 1.0, 0.0706], ["C", 0.3333, 0.3333, 0.0706], ["C", 0.5, 0.6667, 0.0706], ["C", 0.5, 0.1667, 0.0706], ["C", 0.6667, 0.5, 0.0706], ["C", 0.8333, 0.8333, 0.0706], ["C", 0.6667, 1.0, 0.0706], ["C", 0.8333, 0.3333, 0.0706], ["C", 0.0, 0.6667, 0.0706], ["C", 0.0, 0.1667, 0.0706], ["Si", 0.1667, 0.5, 0.1131], ["Si", 0.3333, 0.8333, 0.1131], ["Si", 0.1667, 1.0, 0.1131], ["Si", 0.3333, 0.3333, 0.1131], ["Si", 0.5, 0.6667, 0.1131], ["Si", 0.5, 0.1667, 0.1131], ["Si", 0.6667, 0.5, 0.1131], ["Si", 0.8333, 0.8333, 0.1131], ["Si", 0.6667, 1.0, 0.1131], ["Si", 0.8333, 0.3333, 0.1131], ["Si", 0.0, 0.6667, 0.1131], ["Si", 0.0, 0.1667, 0.1131], ["C", 0.1667, 0.6667, 0.1273], ["C", 0.3333, 0.0, 0.1273], ["C", 0.1667, 0.1667, 0.1273], ["C", 0.3333, 0.5, 0.1273], ["C", 0.5, 0.8333, 0.1273], ["C", 0.5, 0.3333, 0.1273], ["C", 0.6667, 0.6667, 0.1273], ["C", 0.8333, 0.0, 0.1273], ["C", 0.6667, 0.1667, 0.1273], ["C", 0.8333, 0.5, 0.1273], ["C", 0.0, 0.8333, 0.1273], ["C", 0.0, 0.3333, 0.1273], ["Si", 0.1667, 0.6667, 0.1697], ["Si", 0.3333, 0.0, 0.1697], ["Si", 0.1667, 0.1667, 0.1697], ["Si", 0.3333, 0.5, 0.1697], ["Si", 0.5, 0.8333, 0.1697], ["Si", 0.5, 0.3333, 0.1697], ["Si", 0.6667, 0.6667, 0.1697], ["Si", 0.8333, 0.0, 0.1697], ["Si", 0.6667, 0.1667, 0.1697], ["Si", 0.8333, 0.5, 0.1697], ["Si", 0.0, 0.8333, 0.1697], ["Si", 0.0, 0.3333, 0.1697], ["C", 1.0, 0.5, 0.1837], ["C", 0.1667, 0.8333, 0.1837], ["C", 0.0, 0.0, 0.1837], ["C", 0.1667, 0.3333, 0.1837], ["C", 0.3333, 0.6667, 0.1837], ["C", 0.3333, 0.1667, 0.1837], ["C", 0.5, 0.5, 0.1837], ["C", 0.6667, 0.8333, 0.1837], ["C", 0.5, 1.0, 0.1837], ["C", 0.6667, 0.3333, 0.1837], ["C", 0.8333, 0.6667, 0.1837], ["C", 0.8333, 0.1667, 0.1837], ["Si", 1.0, 0.5, 0.2262], ["Si", 0.1667, 0.8333, 0.2262], ["Si", 0.0, 0.0, 0.2262], ["Si", 0.1667, 0.3333, 0.2262], ["Si", 0.3333, 0.6667, 0.2262], ["Si", 0.3333, 0.1667, 0.2262], ["Si", 0.5, 0.5, 0.2262], ["Si", 0.6667, 0.8333, 0.2262], ["Si", 0.5, 1.0, 0.2262], ["Si", 0.6667, 0.3333, 0.2262], ["Si", 0.8333, 0.6667, 0.2262], ["Si", 0.8333, 0.1667, 0.2262], ["C", 0.1667, 0.6667, 0.2404], ["C", 0.3333, 0.0, 0.2404], ["C", 0.1667, 0.1667, 0.2404], ["C", 0.3333, 0.5, 0.2404], ["C", 0.5, 0.8333, 0.2404], ["C", 0.5, 0.3333, 0.2404], ["C", 0.6667, 0.6667, 0.2404], ["C", 0.8333, 0.0, 0.2404], ["C", 0.6667, 0.1667, 0.2404], ["C", 0.8333, 0.5, 0.2404], ["C", 0.0, 0.8333, 0.2404], ["C", 0.0, 0.3333, 0.2404], ["H", 0.1667, 0.6667, 0.2644], ["H", 0.3333, 0.0, 0.2644], ["H", 0.1667, 0.1667, 0.2644], ["H", 0.3333, 0.5, 0.2644], ["H", 0.5, 0.8333, 0.2644], ["H", 0.5, 0.3333, 0.2644], ["H", 0.6667, 0.6667, 0.2644], ["H", 0.8333, 0.0, 0.2644], ["H", 0.6667, 0.1667, 0.2644], ["H", 0.8333, 0.5, 0.2644], ["H", 0.0, 0.8333, 0.2644], ["H", 0.0, 0.3333, 0.2644], ["O", 0.8534, 0.8, 0.7704], ["Ga", 0.6811, 0.3999, 0.8319], ["Ga", 0.8241, 0.9684, 0.8752], ["O", 0.3348, 0.6809, 0.6527], ["Ga", 0.9946, 0.8314, 0.9346], ["O", 0.6761, 0.3382, 0.9639], ["O", 0.5113, 0.5231, 0.9627], ["Er", 0.6236, 0.118, 0.802], ["O", 0.6554, 0.8314, 0.655], ["O", 0.1659, 0.8226, 0.6514], ["O", 0.3213, 0.5372, 0.9119], ["O", 0.1593, 0.5004, 0.6972], ["Er", 0.1553, 0.2363, 0.7452], ["N", 0.1653, 0.8408, 0.9579], ["Ga", 0.3583, 0.4656, 0.875], ["N", 0.8276, 0.3217, 0.6983], ["O", 0.0707, 0.5653, 0.8126], ["Er", 0.1235, 0.5789, 0.7422], ["Ga", 0.7597, 0.1634, 0.8609], ["O", 0.155, 0.3461, 0.6539], ["O", 0.8127, 0.3768, 0.9148], ["O", 0.986, 0.989, 0.962], ["Er", 0.4764, 0.9619, 0.7407], ["Ga", 0.157, 0.1192, 0.8818], ["O", 0.9486, 0.1544, 0.7204], ["N", 0.8934, 0.2517, 0.8285], ["Ga", 0.0465, 0.2117, 0.828], ["Er", 0.7158, 0.8464, 0.7978], ["O", 0.6535, 0.3244, 0.6537], ["O", 0.4779, 0.164, 0.7048], ["N", 0.3018, 0.7462, 0.8537], ["Er", 0.6463, 0.1406, 0.9296], ["Ga", 0.177, 0.68, 0.6764], ["O", 0.9714, 0.3621, 0.7614], ["O", 0.2607, 0.4643, 0.7585], ["O", 0.0408, 0.6763, 0.7054], ["Ga", 0.4942, 0.8325, 0.6799], ["O", 0.6637, 0.1875, 0.7526], ["O", 0.1767, 0.2687, 0.9035], ["O", 0.6409, 0.9982, 0.7022], ["O", 0.0061, 0.5117, 0.6515], ["Er", 0.2418, 0.7011, 0.918], ["N", 0.7466, 0.4103, 0.7928], ["O", 0.1043, 0.9939, 0.7247], ["O", 0.3162, 0.3173, 0.7058], ["N", 0.0067, 0.0499, 0.8546], ["O", 0.0877, 0.1527, 0.792], ["Er", 0.2332, 0.9943, 0.6864], ["Er", 0.9971, 0.8223, 0.8654], ["O", 0.5417, 0.4634, 0.8323], ["Er", 0.8341, 0.5328, 0.685], ["O", 0.4827, 0.8601, 0.9087], ["N", 0.2483, 0.4135, 0.8374], ["Er", 0.2491, 0.0953, 0.8085], ["Ga", 0.3208, 0.4771, 0.6838], ["Ga", 0.907, 0.5092, 0.8845], ["O", 0.1492, 0.973, 0.9071], ["O", 0.1057, 0.8556, 0.8226], ["Ga", 0.8376, 0.9903, 0.9373], ["Ga", 0.9675, 0.8106, 0.7373], ["O", 0.3242, 0.1659, 0.9656], ["Er", 0.265, 0.7994, 0.8036], ["Er", 0.562, 0.3215, 0.7509], ["N", 0.8239, 0.842, 0.9093], ["Ga", 0.3951, 0.4558, 0.8038], ["N", 0.4905, 0.4954, 0.6587], ["Er", 0.0245, 0.3282, 0.9241], ["Er", 0.3539, 0.3403, 0.9358], ["O", 0.837, 0.1629, 0.9621], ["Ga", 0.4692, 0.3216, 0.6808], ["Ga", 0.4278, 0.6336, 0.7494], ["O", 0.678, 0.8597, 0.9633], ["O", 0.8141, 0.7661, 0.7067], ["Ga", 0.6668, 0.618, 0.8575], ["O", 0.3406, 0.1701, 0.6528], ["N", 0.6219, 0.2272, 0.8545], ["O", 0.3303, 0.8406, 0.6994], ["O", 0.0176, 0.0004, 0.6544], ["N", 0.4749, 0.6636, 0.7074], ["N", 0.8208, 0.5661, 0.8564], ["Ga", 0.3107, 0.0153, 0.9412], ["O", 0.5163, 0.0068, 0.6531], ["O", 0.0033, 0.4952, 0.9621], ["Ga", 0.9903, 0.3452, 0.6745], ["O", 0.8011, 0.7735, 0.8349], ["O", 0.4805, 0.4015, 0.8924], ["O", 0.0697, 0.4882, 0.8837], ["O", 0.8484, 0.1668, 0.6529], ["O", 0.6224, 0.9503, 0.7756], ["O", 0.4495, 0.1482, 0.9152], ["Ga", 0.6462, 0.1648, 0.6807], ["Ga", 0.478, 0.2324, 0.8771], ["N", 0.8267, 0.1209, 0.9027], ["O", 0.485, 0.0141, 0.9639], ["Ga", 0.4929, 0.8271, 0.866], ["O", 0.3857, 0.3054, 0.7803], ["O", 0.8437, 0.6633, 0.9621], ["N", 0.3974, 0.03, 0.787], ["O", 0.5346, 0.6623, 0.874], ["O", 0.5217, 0.6343, 0.7856], ["O", 0.9995, 0.6776, 0.9097], ["O", 0.1662, 0.3318, 0.963], ["Er", 0.5489, 0.7032, 0.9273], ["O", 0.8179, 0.6625, 0.6511], ["Ga", 0.9152, 0.3875, 0.799], ["Ga", 0.8368, 0.234, 0.7336], ["Ga", 0.6246, 0.635, 0.691], ["O", 0.308, 0.1507, 0.8564], ["O", 0.3367, 0.7423, 0.7607], ["Ga", 0.1766, 0.5475, 0.8456], ["Ga", 0.8404, 0.4986, 0.9468], ["Er", 0.906, 0.6712, 0.8003], ["N", 0.6709, 0.9589, 0.848], ["Er", 0.8545, 0.9794, 0.6871], ["O", 0.0555, 0.7257, 0.7631], ["O", 0.3463, 0.6817, 0.9612], ["O", 0.6254, 0.4665, 0.7098]]}, "structure_after_r2scan": {"lattice_angstrom": [[9.228, 5.328, 0.0], [-9.228, 5.328, 0.0], [0.0, 0.0, 44.526]], "sites_fractional": [["Si", 0.9975, 0.5004, 0.6139], ["Si", 0.1639, 0.8303, 0.6151], ["Si", 0.0015, 0.998, 0.6175], ["Si", 0.1641, 0.3336, 0.6165], ["Si", 0.3323, 0.6677, 0.6151], ["Si", 0.3332, 0.1664, 0.6159], ["Si", 0.4987, 0.4986, 0.6189], ["Si", 0.6635, 0.8307, 0.6168], ["Si", 0.501, 0.0003, 0.6159], ["Si", 0.6634, 0.3302, 0.6161], ["Si", 0.8291, 0.6647, 0.6154], ["Si", 0.834, 0.1633, 0.6155], ["C", 0.1656, 0.6654, 0.6009], ["C", 0.3325, 0.9989, 0.602], ["C", 0.166, 0.1671, 0.6026], ["C", 0.3329, 0.4996, 0.6029], ["C", 0.4993, 0.8332, 0.6017], ["C", 0.4991, 0.3336, 0.6023], ["C", 0.6622, 0.6649, 0.6023], ["C", 0.8326, 0.9963, 0.6025], ["C", 0.6673, 0.1659, 0.6019], ["C", 0.83, 0.4974, 0.6013], ["C", 0.9986, 0.8318, 0.6017], ["C", 0.9984, 0.3325, 0.6015], ["Si", 0.1665, 0.6665, 0.5587], ["Si", 0.3332, 0.9998, 0.5593], ["Si", 0.1664, 0.1667, 0.5596], ["Si", 0.3337, 0.4997, 0.5597], ["Si", 0.5001, 0.8333, 0.5592], ["Si", 0.4999, 0.334, 0.5596], ["Si", 0.6652, 0.6661, 0.5596], ["Si", 0.8331, 0.9987, 0.5596], ["Si", 0.6668, 0.1666, 0.5592], ["Si", 0.8323, 0.4991, 0.559], ["Si", 0.9996, 0.8333, 0.5593], ["Si", 0.9997, 0.3329, 0.559], ["C", 0.1667, 0.5, 0.5449], ["C", 0.3333, 0.8333, 0.5449], ["C", 0.1667, 1.0, 0.5449], ["C", 0.3333, 0.3333, 0.5449], ["C", 0.5, 0.6667, 0.5449], ["C", 0.5, 0.1667, 0.5449], ["C", 0.6667, 0.5, 0.5449], ["C", 0.8333, 0.8333, 0.5449], ["C", 0.6667, 1.0, 0.5449], ["C", 0.8333, 0.3333, 0.5449], ["C", 0.0, 0.6667, 0.5449], ["C", 0.0, 0.1667, 0.5449], ["Si", 0.1667, 0.5, 0.5024], ["Si", 0.3333, 0.8333, 0.5024], ["Si", 0.1667, 1.0, 0.5024], ["Si", 0.3333, 0.3333, 0.5024], ["Si", 0.5, 0.6667, 0.5024], ["Si", 0.5, 0.1667, 0.5024], ["Si", 0.6667, 0.5, 0.5024], ["Si", 0.8333, 0.8333, 0.5024], ["Si", 0.6667, 1.0, 0.5024], ["Si", 0.8333, 0.3333, 0.5024], ["Si", 0.0, 0.6667, 0.5024], ["Si", 0.0, 0.1667, 0.5024], ["C", 0.1667, 0.6667, 0.4882], ["C", 0.3333, 0.0, 0.4882], ["C", 0.1667, 0.1667, 0.4882], ["C", 0.3333, 0.5, 0.4882], ["C", 0.5, 0.8333, 0.4882], ["C", 0.5, 0.3333, 0.4882], ["C", 0.6667, 0.6667, 0.4882], ["C", 0.8333, 0.0, 0.4882], ["C", 0.6667, 0.1667, 0.4882], ["C", 0.8333, 0.5, 0.4882], ["C", 0.0, 0.8333, 0.4882], ["C", 0.0, 0.3333, 0.4882], ["Si", 0.1667, 0.6667, 0.4458], ["Si", 0.3333, 0.0, 0.4458], ["Si", 0.1667, 0.1667, 0.4458], ["Si", 0.3333, 0.5, 0.4458], ["Si", 0.5, 0.8333, 0.4458], ["Si", 0.5, 0.3333, 0.4458], ["Si", 0.6667, 0.6667, 0.4458], ["Si", 0.8333, 0.0, 0.4458], ["Si", 0.6667, 0.1667, 0.4458], ["Si", 0.8333, 0.5, 0.4458], ["Si", 0.0, 0.8333, 0.4458], ["Si", 0.0, 0.3333, 0.4458], ["C", 1.0, 0.5, 0.4318], ["C", 0.1667, 0.8333, 0.4318], ["C", 0.0, 0.0, 0.4318], ["C", 0.1667, 0.3333, 0.4318], ["C", 0.3333, 0.6667, 0.4318], ["C", 0.3333, 0.1667, 0.4318], ["C", 0.5, 0.5, 0.4318], ["C", 0.6667, 0.8333, 0.4318], ["C", 0.5, 1.0, 0.4318], ["C", 0.6667, 0.3333, 0.4318], ["C", 0.8333, 0.6667, 0.4318], ["C", 0.8333, 0.1667, 0.4318], ["Si", 1.0, 0.5, 0.3893], ["Si", 0.1667, 0.8333, 0.3893], ["Si", 0.0, 0.0, 0.3893], ["Si", 0.1667, 0.3333, 0.3893], ["Si", 0.3333, 0.6667, 0.3893], ["Si", 0.3333, 0.1667, 0.3893], ["Si", 0.5, 0.5, 0.3893], ["Si", 0.6667, 0.8333, 0.3893], ["Si", 0.5, 1.0, 0.3893], ["Si", 0.6667, 0.3333, 0.3893], ["Si", 0.8333, 0.6667, 0.3893], ["Si", 0.8333, 0.1667, 0.3893], ["C", 0.1667, 0.6667, 0.3751], ["C", 0.3333, 0.0, 0.3751], ["C", 0.1667, 0.1667, 0.3751], ["C", 0.3333, 0.5, 0.3751], ["C", 0.5, 0.8333, 0.3751], ["C", 0.5, 0.3333, 0.3751], ["C", 0.6667, 0.6667, 0.3751], ["C", 0.8333, 0.0, 0.3751], ["C", 0.6667, 0.1667, 0.3751], ["C", 0.8333, 0.5, 0.3751], ["C", 0.0, 0.8333, 0.3751], ["C", 0.0, 0.3333, 0.3751], ["H", 0.1667, 0.6667, 0.3511], ["H", 0.3333, 0.0, 0.3511], ["H", 0.1667, 0.1667, 0.3511], ["H", 0.3333, 0.5, 0.3511], ["H", 0.5, 0.8333, 0.3511], ["H", 0.5, 0.3333, 0.3511], ["H", 0.6667, 0.6667, 0.3511], ["H", 0.8333, 0.0, 0.3511], ["H", 0.6667, 0.1667, 0.3511], ["H", 0.8333, 0.5, 0.3511], ["H", 0.0, 0.8333, 0.3511], ["H", 0.0, 0.3333, 0.3511], ["Si", 0.0053, 0.5001, 0.9994], ["Si", 0.1669, 0.833, 0.9971], ["Si", 0.9986, 0.9983, 0.9989], ["Si", 0.1657, 0.3335, 0.9997], ["Si", 0.3362, 0.6682, 0.9985], ["Si", 0.3327, 0.1658, 0.0013], ["Si", 0.5019, 0.5044, 0.9989], ["Si", 0.668, 0.8383, 0.9998], ["Si", 0.4984, 0.0009, 0.0006], ["Si", 0.669, 0.3346, 0.0], ["Si", 0.8354, 0.6677, 0.9998], ["Si", 0.8355, 0.167, 0.9996], ["C", 0.169, 0.6681, 0.0127], ["C", 0.3314, 0.9986, 0.0142], ["C", 0.1652, 0.1658, 0.0136], ["C", 0.334, 0.5007, 0.0134], ["C", 0.5007, 0.8347, 0.0138], ["C", 0.5014, 0.3356, 0.0132], ["C", 0.6689, 0.6698, 0.013], ["C", 0.8352, 0.0016, 0.0139], ["C", 0.6681, 0.1671, 0.0136], ["C", 0.8367, 0.5013, 0.0135], ["C", 0.0015, 0.8339, 0.013], ["C", 0.0002, 0.3335, 0.0139], ["Si", 0.1671, 0.6671, 0.0558], ["Si", 0.3322, 0.9989, 0.0565], ["Si", 0.1658, 0.1662, 0.0563], ["Si", 0.3334, 0.5002, 0.056], ["Si", 0.4999, 0.8333, 0.0563], ["Si", 0.5002, 0.334, 0.0562], ["Si", 0.6669, 0.6672, 0.0561], ["Si", 0.8337, 0.0003, 0.0564], ["Si", 0.667, 0.1666, 0.0564], ["Si", 0.8343, 0.5003, 0.0563], ["Si", 0.0006, 0.8335, 0.056], ["Si", 0.9999, 0.3334, 0.0564], ["C", 0.1667, 0.5, 0.0706], ["C", 0.3333, 0.8333, 0.0706], ["C", 0.1667, 1.0, 0.0706], ["C", 0.3333, 0.3333, 0.0706], ["C", 0.5, 0.6667, 0.0706], ["C", 0.5, 0.1667, 0.0706], ["C", 0.6667, 0.5, 0.0706], ["C", 0.8333, 0.8333, 0.0706], ["C", 0.6667, 1.0, 0.0706], ["C", 0.8333, 0.3333, 0.0706], ["C", 0.0, 0.6667, 0.0706], ["C", 0.0, 0.1667, 0.0706], ["Si", 0.1667, 0.5, 0.1131], ["Si", 0.3333, 0.8333, 0.1131], ["Si", 0.1667, 1.0, 0.1131], ["Si", 0.3333, 0.3333, 0.1131], ["Si", 0.5, 0.6667, 0.1131], ["Si", 0.5, 0.1667, 0.1131], ["Si", 0.6667, 0.5, 0.1131], ["Si", 0.8333, 0.8333, 0.1131], ["Si", 0.6667, 1.0, 0.1131], ["Si", 0.8333, 0.3333, 0.1131], ["Si", 0.0, 0.6667, 0.1131], ["Si", 0.0, 0.1667, 0.1131], ["C", 0.1667, 0.6667, 0.1273], ["C", 0.3333, 0.0, 0.1273], ["C", 0.1667, 0.1667, 0.1273], ["C", 0.3333, 0.5, 0.1273], ["C", 0.5, 0.8333, 0.1273], ["C", 0.5, 0.3333, 0.1273], ["C", 0.6667, 0.6667, 0.1273], ["C", 0.8333, 0.0, 0.1273], ["C", 0.6667, 0.1667, 0.1273], ["C", 0.8333, 0.5, 0.1273], ["C", 0.0, 0.8333, 0.1273], ["C", 0.0, 0.3333, 0.1273], ["Si", 0.1667, 0.6667, 0.1697], ["Si", 0.3333, 0.0, 0.1697], ["Si", 0.1667, 0.1667, 0.1697], ["Si", 0.3333, 0.5, 0.1697], ["Si", 0.5, 0.8333, 0.1697], ["Si", 0.5, 0.3333, 0.1697], ["Si", 0.6667, 0.6667, 0.1697], ["Si", 0.8333, 0.0, 0.1697], ["Si", 0.6667, 0.1667, 0.1697], ["Si", 0.8333, 0.5, 0.1697], ["Si", 0.0, 0.8333, 0.1697], ["Si", 0.0, 0.3333, 0.1697], ["C", 1.0, 0.5, 0.1837], ["C", 0.1667, 0.8333, 0.1837], ["C", 0.0, 0.0, 0.1837], ["C", 0.1667, 0.3333, 0.1837], ["C", 0.3333, 0.6667, 0.1837], ["C", 0.3333, 0.1667, 0.1837], ["C", 0.5, 0.5, 0.1837], ["C", 0.6667, 0.8333, 0.1837], ["C", 0.5, 1.0, 0.1837], ["C", 0.6667, 0.3333, 0.1837], ["C", 0.8333, 0.6667, 0.1837], ["C", 0.8333, 0.1667, 0.1837], ["Si", 1.0, 0.5, 0.2262], ["Si", 0.1667, 0.8333, 0.2262], ["Si", 0.0, 0.0, 0.2262], ["Si", 0.1667, 0.3333, 0.2262], ["Si", 0.3333, 0.6667, 0.2262], ["Si", 0.3333, 0.1667, 0.2262], ["Si", 0.5, 0.5, 0.2262], ["Si", 0.6667, 0.8333, 0.2262], ["Si", 0.5, 1.0, 0.2262], ["Si", 0.6667, 0.3333, 0.2262], ["Si", 0.8333, 0.6667, 0.2262], ["Si", 0.8333, 0.1667, 0.2262], ["C", 0.1667, 0.6667, 0.2404], ["C", 0.3333, 0.0, 0.2404], ["C", 0.1667, 0.1667, 0.2404], ["C", 0.3333, 0.5, 0.2404], ["C", 0.5, 0.8333, 0.2404], ["C", 0.5, 0.3333, 0.2404], ["C", 0.6667, 0.6667, 0.2404], ["C", 0.8333, 0.0, 0.2404], ["C", 0.6667, 0.1667, 0.2404], ["C", 0.8333, 0.5, 0.2404], ["C", 0.0, 0.8333, 0.2404], ["C", 0.0, 0.3333, 0.2404], ["H", 0.1667, 0.6667, 0.2644], ["H", 0.3333, 0.0, 0.2644], ["H", 0.1667, 0.1667, 0.2644], ["H", 0.3333, 0.5, 0.2644], ["H", 0.5, 0.8333, 0.2644], ["H", 0.5, 0.3333, 0.2644], ["H", 0.6667, 0.6667, 0.2644], ["H", 0.8333, 0.0, 0.2644], ["H", 0.6667, 0.1667, 0.2644], ["H", 0.8333, 0.5, 0.2644], ["H", 0.0, 0.8333, 0.2644], ["H", 0.0, 0.3333, 0.2644], ["O", 0.844, 0.7682, 0.7676], ["Ga", 0.6728, 0.3831, 0.8315], ["Ga", 0.8142, 0.9546, 0.8756], ["O", 0.3317, 0.679, 0.6526], ["Ga", 0.9928, 0.8285, 0.9335], ["O", 0.6847, 0.3413, 0.9631], ["O", 0.5023, 0.5135, 0.9619], ["Er", 0.615, 0.088, 0.8019], ["O", 0.6533, 0.8294, 0.6544], ["O", 0.1637, 0.8212, 0.6521], ["O", 0.3089, 0.5119, 0.9123], ["O", 0.1545, 0.4991, 0.6964], ["Er", 0.1515, 0.2141, 0.7442], ["N", 0.1656, 0.8363, 0.9574], ["Ga", 0.3543, 0.4496, 0.8744], ["N", 0.8248, 0.3119, 0.699], ["O", 0.0562, 0.5463, 0.8129], ["Er", 0.1107, 0.5547, 0.7418], ["Ga", 0.747, 0.1453, 0.8611], ["O", 0.1534, 0.3443, 0.6537], ["O", 0.8145, 0.3683, 0.914], ["O", 0.9821, 0.9833, 0.9613], ["Er", 0.4728, 0.944, 0.7408], ["Ga", 0.1473, 0.1024, 0.8811], ["O", 0.9446, 0.1385, 0.7208], ["N", 0.8776, 0.226, 0.8272], ["Ga", 0.0331, 0.1878, 0.8268], ["Er", 0.7018, 0.8098, 0.7937], ["O", 0.655, 0.3209, 0.6536], ["O", 0.478, 0.1573, 0.7045], ["N", 0.3144, 0.7264, 0.8436], ["Er", 0.6563, 0.1528, 0.9315], ["Ga", 0.1713, 0.6759, 0.677], ["O", 0.9593, 0.3475, 0.7617], ["O", 0.2413, 0.4417, 0.7535], ["O", 0.0267, 0.6639, 0.7067], ["Ga", 0.4901, 0.824, 0.6793], ["O", 0.6566, 0.1665, 0.7532], ["O", 0.1466, 0.2309, 0.9067], ["O", 0.6365, 0.988, 0.7021], ["O", 0.9999, 0.5068, 0.6516], ["Er", 0.2236, 0.6761, 0.9233], ["N", 0.7379, 0.3975, 0.7921], ["O", 0.1102, 0.9797, 0.7249], ["O", 0.3083, 0.3048, 0.7047], ["N", 0.9942, 0.0309, 0.8541], ["O", 0.0858, 0.1354, 0.7911], ["Er", 0.2433, 0.993, 0.6868], ["Er", 0.9882, 0.8135, 0.863], ["O", 0.5356, 0.4493, 0.833], ["Er", 0.8254, 0.5188, 0.6843], ["O", 0.4444, 0.8165, 0.9073], ["N", 0.2386, 0.3913, 0.8373], ["Er", 0.2456, 0.0777, 0.8074], ["Ga", 0.3164, 0.4694, 0.6836], ["Ga", 0.9062, 0.4997, 0.8833], ["O", 0.1339, 0.9445, 0.9029], ["O", 0.0984, 0.8418, 0.8216], ["Ga", 0.829, 0.979, 0.9369], ["Ga", 0.9707, 0.7904, 0.7352], ["O", 0.3294, 0.1621, 0.9641], ["Er", 0.2504, 0.7799, 0.8], ["Er", 0.5635, 0.3076, 0.7519], ["N", 0.8155, 0.8306, 0.9091], ["Ga", 0.3892, 0.4335, 0.805], ["N", 0.489, 0.4891, 0.6588], ["Er", 0.0158, 0.3139, 0.9237], ["Er", 0.3341, 0.3312, 0.9362], ["O", 0.8378, 0.1611, 0.962], ["Ga", 0.4663, 0.3158, 0.681], ["Ga", 0.4128, 0.6103, 0.7479], ["O", 0.6699, 0.8514, 0.9627], ["O", 0.8108, 0.7619, 0.7053], ["Ga", 0.6654, 0.6082, 0.8569], ["O", 0.3391, 0.1643, 0.6528], ["N", 0.6113, 0.2098, 0.8532], ["O", 0.3264, 0.8365, 0.6993], ["O", 0.0079, 0.9969, 0.6541], ["N", 0.4699, 0.654, 0.7065], ["N", 0.8177, 0.555, 0.8553], ["Ga", 0.3241, 0.0057, 0.9428], ["O", 0.5131, 0.0026, 0.653], ["O", 0.0086, 0.4959, 0.9614], ["Ga", 0.9864, 0.34, 0.6741], ["O", 0.7919, 0.7559, 0.8318], ["O", 0.4506, 0.3619, 0.8933], ["O", 0.0723, 0.4846, 0.8836], ["O", 0.845, 0.1632, 0.6527], ["O", 0.615, 0.9256, 0.7745], ["O", 0.4494, 0.1104, 0.9126], ["Ga", 0.6441, 0.1572, 0.6808], ["Ga", 0.4633, 0.2039, 0.8766], ["N", 0.8137, 0.1077, 0.9032], ["O", 0.4904, 0.0107, 0.9639], ["Ga", 0.4814, 0.8061, 0.8653], ["O", 0.3811, 0.2881, 0.7798], ["O", 0.8441, 0.6626, 0.9622], ["N", 0.3936, 0.0123, 0.7858], ["O", 0.5301, 0.6404, 0.8755], ["O", 0.5078, 0.6053, 0.7834], ["O", 0.9812, 0.6535, 0.9127], ["O", 0.1585, 0.3289, 0.9631], ["Er", 0.5344, 0.6907, 0.9279], ["O", 0.8156, 0.6518, 0.6512], ["Ga", 0.9022, 0.3686, 0.7993], ["Ga", 0.8308, 0.2167, 0.7338], ["Ga", 0.6222, 0.6265, 0.6916], ["O", 0.296, 0.1318, 0.8547], ["O", 0.3257, 0.7219, 0.7587], ["Ga", 0.1732, 0.5326, 0.8438], ["Ga", 0.8507, 0.5064, 0.9444], ["Er", 0.902, 0.6537, 0.7998], ["N", 0.6613, 0.9418, 0.8487], ["Er", 0.8473, 0.9698, 0.6863], ["O", 0.0549, 0.7065, 0.7641], ["O", 0.345, 0.6735, 0.9619], ["O", 0.6235, 0.4561, 0.7106]]}, "definitions": "The barrier for holes is the channel's valence edge less the insulator's, and that for electrons is the insulator's conduction edge less the channel's. By our own rule, the glass's valence edge passes over one filled level for every 20 anions, which in oxides usually puts it 0.2 to 0.7 eV under the highest, and with nitrogen can put it further. Its conduction edge passes over up to as many empty levels that are spread over fewer than ten atoms.", "run_times": ["r²SCAN and HSE06 on the channel's crystal in our DFT code (8 atoms): 8 s on 16 vCPUs (Intel Xeon).", "melt, quench and vibrations of the glass with PET-MAD, 6 runs (118 atoms): 2,318 to 2,436 s each on 4 vCPUs (AMD EPYC).", "r²SCAN relaxation of the glass in our DFT code, 6 runs (118 atoms): 229 to 570 s each on 16 vCPUs (AMD EPYC, Intel Xeon).", "levels of the glass in our DFT code, once with HSE06 and twice with dielectric-dependent PBE0, 6 runs (118 atoms): 442 to 750 s each on 16 vCPUs (AMD EPYC, Intel Xeon).", "melt and quench of the insulator on the channel with PET-MAD, 10 runs (285 atoms): 1,213 to 3,569 s each on 16 vCPUs (AMD EPYC).", "r²SCAN relaxation of the stack in our DFT code, 10 runs (381 atoms): 244 to 696 s each on 16 vCPUs (AMD EPYC, Intel Xeon)."]}